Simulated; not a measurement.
{"formula": "(N2H6)Br2·2H2O", "space_group": "P2_1/c", "property": "refractive index and optical absorption", "method": {"name": "r²SCAN+rVV10 by independent particles, moved to HSE06's gap, without excitons, local fields, phonons or spin–orbit coupling", "program": "dft", "known_error": "In our tests on three crystals of molecules or rare-gas atoms the refractive index was 6 to 9% too high, partly because their relaxed cells are denser than the measured ones."}, "notes": ["The onsets rest on HSE06's gap, which is too narrow in such crystals, and leave out excitons, which lower a real edge and so take back much of that error, or reverse it. In our two tests, that gap lay 0.3 and 0.4 eV above the measured edge of absorption.", "The remaining notes are on the crystal's structure and ground state.", "In a crystal of molecules, the gap in r²SCAN+rVV10 was typically 35 to 45% narrower than by G₀W₀ in our tests."], "caution": "Some of these results are doubtful; see the notes after them.", "structure": {"cell": {"a": 6.586, "b": 6.984, "c": 7.879, "beta": 115.57}, "sites": [["N", "4e", 0.0649, 0.0204, 0.4482], ["H", "4e", 0.0429, 0.5791, 0.184], ["H", "4e", 0.1395, 0.6062, 0.9291], ["H", "4e", 0.1868, 0.1224, 0.5248], ["H", "4e", 0.2616, 0.5889, 0.4852], ["H", "4e", 0.3734, 0.6945, 0.3726], ["O", "4e", 0.2297, 0.6803, 0.381], ["Br", "4e", 0.3362, 0.1292, 0.2121]], "relaxed_in": "r²SCAN+rVV10", "starting_structure": "a calculated one from the Materials Project"}, "values": {"refractive_index_at_long_wavelengths": 1.67, "electronic_permittivity": 2.8, "refractive_index_at_589_nm": 1.7, "refractive_index_at_589_nm_by_polarisation": {"at 46° from a": 1.67, "along b": 1.7, "at 21° from c": 1.72}, "birefringence_at_long_wavelengths": 0.046, "birefringence_at_589_nm": 0.05, "abbe_number": 43, "onset_of_direct_absorption_at_1_per_μm_eV": 5.87, "onset_above_band_gap_eV": 0.02, "onset_of_direct_absorption_at_10_per_μm_eV": 6.29, "direct_absorption_at_589_nm_per_μm": 0, "efficiency_of_an_ideal_solar_cell_0.5_μm_thick_by_direct_absorption_percent": 0.0}, "ground_state": {"method": "r²SCAN+rVV10", "program": "dft", "energy_above_hull_meV_per_atom": 87, "magnetic_order": "none"}, "notes_on_the_results": {"notes": ["Every transition is moved up by 0.80 eV, which makes the least direct gap 5.86 eV, as in HSE06. That is also its band gap, to within 0.02 eV.", "The transition across r²SCAN+rVV10's least direct gap, at Γ, is allowed: its Kane energy 2|p|²/m is 2.46 eV, as a mean over polarisations. Another strong transition lies only 0.15 eV higher, and isn't counted.", "Some polarisation reaches 1 per μm at 5.86 eV, and at 6.09 eV all of them do, a spread of 0.24 eV. The first polarisation lies along b and the last at 10° from a, 90° apart.", "Up to 13 eV, the mean ε₂, smoothed by 0.1 eV, has peaks of 2.4 at 7.6 eV and 4.4 at 9.0 eV.", "Spin–orbit coupling, which is left out, narrows the band gap by 0.10 eV, and may move the onsets by as much.", "The remaining notes are on the crystal's structure and ground state.", "Learned potentials relaxed some other structures of this formula and put them higher, and DFT didn't calculate them, so one may still be lower."]}, "run_times": {"this_property": ["HSE06 single point with band energies (32 atoms, 20 k-points, bands at 7 k-points): 17 s on 16 vCPUs (AMD EPYC).", "r²SCAN+rVV10 single point with independent-particle optics (32 atoms, 48 k-points, 24-point k-mesh for the optics, 125 bands, k·p interpolation between the k-points): 23 s on 16 vCPUs (AMD EPYC).", "r²SCAN+rVV10 single point with independent-particle optics (32 atoms, 48 k-points, 1 k-point for the optics, 53 empty bands): 12 s on 16 vCPUs (AMD EPYC).", "Together these used 14 vCPU-minutes."]}}